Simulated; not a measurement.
{"formula": "OsBr2Cl2", "space_group": "Cmmm", "property": "magnetocrystalline anisotropy and orbital moments", "method": {"name": "r²SCAN with spin–orbit coupling, in the projected form, by second variation, and then self-consistently", "program": "dft", "known_error": "Our tests hardly cover such a crystal, and so don't give its error. r²SCAN has no unique form for spins that can tilt. On 60 random magnets with small cells, in the DFT code but with older PAW data and coarser k-meshes, the spin–orbit part in its multicollinear form, which we trust less, differed from the projected form's by a median of 21%, and had the other sign for 6."}, "notes": ["With 4d and 5d ions we have set three insulators against measurements, whose sizes are uncertain by a factor of two or three. For SrRu₂O₆ and NaOsO₃ r²SCAN gave the measured easy axis, but a smaller size, by up to about five times, or fifteen with canting left out. For (NH₄)₂ReF₆, with rubidium standing in for its ammonium, it gave about twice the size that a powder's susceptibility suggests, and the other sign.", "The anisotropy is for 0 K, and includes the dipolar energy. We haven't tested the orbital moments against measurements.", "The remaining notes are on the crystal's structure and ground state.", "Without a U, the gap in r²SCAN+rVV10 of a compound with moments on an open d shell can be several times too narrow.", "The magnetic orders were compared without spin–orbit coupling, which is strong on Os, and can change which is lowest.", "r²SCAN+rVV10 can choose the wrong magnetic order, or give one to a crystal that really has none."], "caution": "The crystal's structure or ground state is in some doubt; see the notes after the results.", "values": {"anisotropy_constant_MJ_per_m3": 0.48, "anisotropy_energy_meV_per_magnetic_atom": 0.38, "hard_axis": "a", "direction_is_clear_of_the_known_error": null, "orbital_moments_μB": {"spins along c": {"Os": 0.146, "Cl": 0.027}, "spins along b": {"Os": 0.116, "Cl": 0.027}}}, "structure": {"cell": {"a": 7.929, "b": 8.513, "c": 3.745}, "sites": [["Os", "2a", 0, 0, 0], ["Br", "4j", 0, 0.1978, 0.5], ["Cl", "4g", 0.2862, 0, 0]], "relaxed_in": "r²SCAN+rVV10", "starting_structure": "a calculated one, made by putting other elements into a structure from the Materials Project or the Crystallography Open Database and relaxing it with the learned potential PET-OMat"}, "ground_state": {"method": "r²SCAN+rVV10", "program": "dft", "energy_above_hull_meV_per_atom": 0, "magnetic_order": "antiferromagnetic"}, "notes_on_the_results": {"notes": ["In the calculated order, spins are parallel out to 3.74 Å, and opposed in all of the Os–Os pairs at 5.82 Å and in all at 6.92 Å. The real crystal's pattern can be another.", "These values may be far off, even in sign, since it is an insulator whose Os has 3 of one spin's d orbitals, and 1 of the other's, over 80% full. If its 4d or 5d ion has four d electrons, as its orbitals' occupations suggest, spin–orbit coupling may really cancel the moment.", "Spin–orbit coupling is added to the collinear state by second variation, and then self-consistently. In r²SCAN the spin moments within atomic spheres are Os ±1.07, Cl ±0.16 μB. Without spin–orbit coupling, and on a rough k-mesh, the gap is about 0.9 eV. With the coupling, the narrowest in the self-consistent runs is 0.57 eV.", "The easiest direction comes out as c. Spins along b cost 0.38 meV per magnetic atom more, and along a, the hardest, 50.36. The barrier between the first two is K = 0.48 MJ/m³, to within about 0.03 from the k-points and their smearing.", "In meV per magnetic atom, the energy along b less that along c is made of +0.307 from spin–orbit coupling in second variation, +0.060 from making it self-consistent and +0.012 from the dipolar fields between the atoms (without a sample's shape). Half the change in each element's spin–orbit energy is Os +0.460, Br +0.183, Cl −0.008. That splits what two elements cause together equally between them, and would add up to the first part if second order were exact. Here the shares add up to +0.634, which is far from it, so they are at best a rough guide to which element causes the anisotropy.", "Orbital moments are means over a site's atoms, projected on orthogonalised (Löwdin) atomic orbitals, in second variation, and positive where parallel to the atom's spin.", "The dipolar part is summed over the spin density of the run without spin–orbit coupling. It leaves out each atom's field on itself, taking an atom to be all the points that lie nearest to it. With touching spheres as the atoms, it would be +0.011 meV per magnetic atom, in place of +0.012.", "In its projected form, r²SCAN sees the spin density only along the direction that is being tested, so a tilt of the spins away from that direction has no exchange field.", "The finest k-mesh has 576 points, with a smearing of 0.05 eV. The directions are compared by their free energies at that smearing. The PAW data and the cutoff, of 594 eV, are the defaults of the DFT code.", "The remaining notes are on the crystal's structure and ground state.", "By the formula's charges, its Os has four 5d electrons, and in an octahedron spin–orbit coupling usually leaves such an ion with no moment (J = 0). So the real crystal may well have no moments on Os, and no order of them. In our tests K₂OsBr₆ and Ba₂YIrO₆ kept their moments even with the coupling, though both are really non-magnetic (Warzanowski et al., doi:10.1103/PhysRevB.108.125120, 2023; and Hammerath et al., arXiv:1707.06027, 2017)."]}, "run_times": {"this_property": ["r²SCAN single point (10 atoms, 72 k-points, spin-polarised): 4 s on 16 vCPUs (Intel Xeon).", "NumPy and SciPy, dipolar sum over the spin density: 2 s on 16 vCPUs (Intel Xeon).", "r²SCAN single point with force-theorem magnetic anisotropy, continued from the converged state (10 atoms, 72 k-points, 576-point k-mesh for the non-self-consistent bands, spin-polarised): 26 s on 16 vCPUs (Intel Xeon).", "r²SCAN+SOC single point, 3 runs (10 atoms, 576 k-points, non-collinear): 35 to 46 s each on 16 vCPUs (Intel Xeon), summing to 2.0 min.", "Together these used 40 vCPU-minutes."]}}